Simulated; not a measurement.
{"material": "amorphous SiO₂/largely crystalline HfO₂ with an oxide layer of 50% Ga and 50% Sr", "family": "dipole layers between amorphous silica and largely crystalline hafnia", "design": {"dopant": "Sr", "codopant": "Ga", "share": 50}, "added_cations_1e14_per_cm2": {"Ga": 3.63, "Sr": 3.63}, "method": "Learned potentials made this structure. NEP89 quenched the two films, and PET-MAD relaxed them, and then, with every mass set to 25 u, melted the middle of the stack at 5000 K, held it at 3200 K for 4.5 ps, cooled it to 1400 K in 9 ps and then to 100 K, and relaxed it. r²SCAN at 500 eV (PAW, Γ point, dipole correction) then relaxed it for up to 12 steps, towards 0.12 eV/Å. Atoms tagged 0 stayed where the potentials put them, and those tagged 2 moved as one body. The undoped stacks' and crystalline oxides' values were calculated beforehand in the DFT code, with the same PAW files. A threshold shift is the vacuum step of a blank, which is the same stack with a layer of HfO₂, less this stack's.", "check_against_measurements": "This method missed its check: for six elements, differences between mean shifts were 0.32 V off, where 0.25 was allowed and predicting no change gives 0.44. That supports a large change's direction, and not its size. The other quantities are unchecked. No measured shift was compared for Ga. Measured with Sr alone, in other stacks: the most negative of five caps of unknown dose (Kirsch et al., Applied Physics Letters, 2008), whose shifts were 0.25 to 0.6 V in size (Sivasubramani et al., VLSI Symposium 2007).", "limits": "There is no silicon channel, gate metal or fixed charge, and the layer was put at the interface by hand. The potentials have no explicit long-range electrostatics. PET-MAD's energies favour large dipoles more than r²SCAN's do, so it probably exaggerates differences between layers. The slab's free faces can set its gap. The melt's height is fixed by an assumed volume for each oxide, which the added thickness mostly repeats.", "note": "This is one small glass. Its step scatters from glass to glass by 0.6 to 1.2 V, depending on the layer, so only the mean of many is a prediction. A state's shares are as the DFT code divides it among the atoms, and another division would give other shares.", "zero_of_the_shifts": "The blank only adds HfO₂ to HfO₂, which should shift nothing, yet its vacuum step lies 0.26 ± 0.05 V from that of the stack with no layer, for an unknown cause. So the zero of these shifts is unsure by about that much, and those from the blank were mostly more negative than the measured ones.", "threshold_shift_of_all_cells_V": {"mean": -0.615, "standard_error": 0.08, "cells": 128, "mean_from_the_stack_with_no_layer": -0.35}, "r2SCAN": {"vacuum_step_hafnia_less_silica_eV": -0.213, "slab_gap_eV": 3.669, "highest_filled_state_shares": {"O": 0.95, "Si": 0.0, "Hf": 0.05, "Ga": 0.0, "Sr": 0.0}, "lowest_empty_state_shares": {"O": 0.58, "Si": 0.04, "Hf": 0.13, "Ga": 0.19, "Sr": 0.07}, "threshold_shift_V": -1.462, "largest_force_left_eV_per_angstrom": 0.074, "dopants": {"Ga": {"effective_coordination_number": 3.95, "oxygen_bond_angstrom": 1.843, "share_of_its_oxygens_on_Si": 0.47, "share_of_its_oxygens_on_Hf": 0.47}, "Sr": {"effective_coordination_number": 5.76, "oxygen_bond_angstrom": 2.578, "share_of_its_oxygens_on_Si": 0.52, "share_of_its_oxygens_on_Hf": 0.57}}, "Si_O_Si_bridges": 42, "oxygens_on_one_Si": 12, "O_O_bonds": 0}, "structure_from_the_learned_potentials": {"cell_angstrom": [10.5, 10.5, 29.0], "elements": "O O O Si O O O Si Si Si O O O O Si O O O O O O O O O O Si Si O O O Si Si O Si O O Si O O O Si Si Si O Si O O Si O O O O O O O O Si O Si O O Si Si O Si O Si Si O Si O O O Hf O O Hf O O Hf O O O Hf O O Hf Hf Hf O O Hf Hf O O O Hf Hf O O O O O O O Hf O Hf Hf Hf O O O O O O O Hf O O Hf O O Hf O Hf O O O Hf Hf O Hf O O O O O O O O Hf Hf O O O Ga O O Ga O O O Ga O Sr Sr Ga O Sr O Sr", "tags": "100111011010110110000010100110101110001000001010011100100010110000110111221221111112122221112211212222122111121212221111221121111111212112222121111111111111111111", "positions_angstrom": [[8.479, 0.551, 11.855], [8.244, 7.063, 5.139], [1.873, 1.411, 6.958], [3.018, 4.176, 13.339], [0.331, 5.908, 11.695], [2.406, 6.232, 10.106], [1.326, 9.439, 7.227], [6.933, 5.958, 10.878], [0.202, 3.063, 9.355], [7.905, 9.722, 8.435], [6.055, 1.622, 11.304], [9.821, 8.393, 6.417], [7.311, 5.784, 9.307], [4.597, 3.714, 13.259], [4.308, 3.884, 6.348], [9.776, 7.806, 15.976], [4.071, 3.933, 10.494], [9.495, 9.501, 8.764], [7.973, 9.884, 5.224], [5.726, 4.216, 5.624], [7.394, 2.097, 5.492], [3.8, 10.243, 7.453], [0.199, 1.974, 13.37], [7.485, 3.846, 7.541], [6.626, 4.582, 11.639], [7.238, 3.66, 5.928], [0.405, 1.994, 6.708], [2.284, 3.018, 12.385], [8.334, 6.495, 11.551], [1.698, 5.361, 7.694], [5.327, 8.379, 12.017], [2.68, 9.256, 8.075], [1.793, 3.457, 9.158], [2.472, 9.502, 11.206], [1.805, 0.343, 11.865], [7.784, 0.582, 7.554], [1.443, 4.853, 6.164], [3.001, 4.612, 5.653], [8.068, 4.265, 16.48], [8.394, 4.509, 5.149], [8.338, 4.94, 8.399], [3.43, 1.327, 7.348], [1.965, 6.646, 8.633], [0.536, 7.417, 8.69], [6.97, 0.32, 11.273], [4.382, 4.26, 7.951], [9.538, 4.245, 9.355], [0.031, 8.687, 7.82], [7.431, 8.528, 7.396], [2.273, 9.646, 9.608], [6.423, 9.555, 12.134], [5.038, 7.812, 13.493], [0.649, 3.451, 6.071], [0.347, 5.81, 5.36], [7.171, 10.019, 9.823], [4.195, 2.248, 6.26], [9.213, 5.822, 5.676], [9.158, 5.789, 7.302], [9.461, 5.837, 12.565], [9.852, 1.128, 5.828], [4.007, 9.143, 11.461], [8.66, 7.602, 14.811], [8.248, 0.815, 6.0], [3.086, 7.684, 8.015], [8.273, 8.459, 5.981], [10.147, 2.132, 8.103], [1.846, 6.469, 11.603], [3.462, 3.465, 9.124], [3.798, 1.894, 8.82], [1.17, 1.899, 12.081], [1.644, 8.147, 11.743], [5.842, 7.164, 11.05], [9.163, 1.041, 21.585], [5.24, 9.878, 22.286], [2.881, 2.473, 19.32], [3.966, 2.735, 23.483], [5.439, 6.198, 21.973], [9.702, 8.433, 18.442], [9.456, 7.862, 21.092], [1.584, 4.12, 19.38], [2.977, 4.354, 17.766], [1.634, 6.9, 16.772], [8.636, 10.227, 16.538], [2.859, 7.761, 23.23], [0.889, 6.163, 19.764], [1.071, 4.411, 21.79], [5.333, 2.665, 21.943], [7.793, 0.998, 23.121], [0.402, 6.408, 21.773], [3.236, 1.37, 17.004], [3.166, 9.827, 18.959], [6.565, 0.627, 19.504], [2.619, 4.414, 23.093], [3.42, 9.716, 23.678], [9.022, 3.933, 21.363], [7.116, 6.89, 20.892], [0.001, 2.609, 22.05], [9.488, 10.476, 18.364], [6.038, 8.147, 22.775], [6.888, 5.986, 23.47], [3.825, 4.318, 21.447], [6.354, 4.384, 21.566], [7.478, 6.548, 15.2], [8.753, 9.52, 23.083], [1.165, 8.356, 22.32], [0.069, 6.636, 17.908], [5.576, 2.362, 19.678], [5.841, 8.142, 15.22], [4.546, 3.008, 18.031], [8.014, 7.62, 22.645], [0.5, 10.396, 19.713], [9.162, 2.668, 23.603], [2.397, 4.331, 14.801], [1.488, 2.744, 23.655], [1.59, 6.17, 23.534], [1.143, 0.752, 22.115], [6.556, 7.818, 17.859], [7.916, 7.884, 19.379], [5.665, 0.047, 17.829], [7.998, 1.454, 18.252], [10.25, 9.848, 21.522], [3.893, 7.788, 21.572], [4.193, 8.667, 16.542], [2.029, 0.807, 18.639], [6.177, 0.055, 23.861], [3.4, 6.087, 16.92], [5.166, 6.252, 15.927], [0.339, 2.645, 19.794], [5.774, 9.323, 20.207], [4.644, 8.583, 18.661], [7.056, 1.026, 16.185], [10.123, 9.924, 13.98], [7.925, 4.312, 22.968], [2.802, 5.679, 12.604], [6.456, 0.937, 21.556], [8.519, 6.147, 18.432], [3.871, 6.818, 18.66], [6.687, 2.751, 23.451], [9.318, 6.044, 22.98], [3.843, 0.939, 21.607], [4.044, 6.026, 23.492], [6.938, 5.713, 17.111], [2.718, 1.135, 23.254], [0.281, 4.561, 17.842], [9.17, 4.555, 13.41], [9.591, 7.158, 13.542], [10.24, 9.656, 15.755], [0.648, 0.201, 17.067], [8.039, 1.821, 14.643], [5.313, 3.272, 11.581], [5.677, 10.335, 15.226], [7.669, 8.829, 14.508], [5.7, 4.642, 18.159], [4.295, 0.045, 16.444], [0.266, 2.223, 10.751], [6.887, 4.051, 14.285], [8.599, 3.714, 19.021], [9.176, 0.958, 13.524], [8.231, 9.887, 19.864], [0.065, 3.724, 15.314], [5.718, 2.454, 16.453], [9.629, 8.869, 11.72]]}, "structure_after_r2SCAN": {"cell_angstrom": [10.5, 10.5, 29.0], "elements": "O O O Si O O O Si Si Si O O O O Si O O O O O O O O O O Si Si O O O Si Si O Si O O Si O O O Si Si Si O Si O O Si O O O O O O O O Si O Si O O Si Si O Si O Si Si O Si O O O Hf O O Hf O O Hf O O O Hf O O Hf Hf Hf O O Hf Hf O O O Hf Hf O O O O O O O Hf O Hf Hf Hf O O O O O O O Hf O O Hf O O Hf O Hf O O O Hf Hf O Hf O O O O O O O O Hf Hf O O O Ga O O Ga O O O Ga O Sr Sr Ga O Sr O Sr", "tags": "100111011010110110000010100110101110001000001010011100100010110000110111221221111112122221112211212222122111121212221111221121111111212112222121111111111111111111", "positions_angstrom": [[8.505, 0.396, 11.88], [8.244, 7.063, 5.139], [1.873, 1.411, 6.958], [3.067, 4.155, 13.356], [0.375, 5.718, 11.591], [2.445, 6.215, 10.091], [1.326, 9.439, 7.227], [6.953, 5.913, 10.886], [0.198, 3.054, 9.37], [7.905, 9.722, 8.435], [6.128, 1.595, 11.338], [9.821, 8.393, 6.417], [7.324, 5.792, 9.304], [4.613, 3.64, 13.225], [4.308, 3.884, 6.348], [9.859, 7.518, 15.939], [4.038, 3.893, 10.506], [9.495, 9.501, 8.764], [7.973, 9.884, 5.224], [5.726, 4.216, 5.624], [7.394, 2.097, 5.492], [3.8, 10.243, 7.453], [0.204, 1.828, 13.402], [7.485, 3.846, 7.541], [6.616, 4.523, 11.591], [7.238, 3.66, 5.928], [0.405, 1.994, 6.708], [2.227, 3.013, 12.494], [8.379, 6.355, 11.577], [1.698, 5.361, 7.694], [5.319, 8.304, 12.059], [2.68, 9.256, 8.075], [1.784, 3.453, 9.139], [2.447, 9.437, 11.225], [1.847, 0.321, 11.863], [7.784, 0.582, 7.554], [1.443, 4.853, 6.164], [3.001, 4.612, 5.653], [8.12, 3.89, 16.419], [8.394, 4.509, 5.149], [8.338, 4.94, 8.399], [3.43, 1.327, 7.348], [1.965, 6.646, 8.633], [0.536, 7.417, 8.69], [6.987, 0.251, 11.295], [4.382, 4.26, 7.951], [9.53, 4.233, 9.35], [0.031, 8.687, 7.82], [7.431, 8.528, 7.396], [2.294, 9.618, 9.621], [6.367, 9.523, 12.152], [5.06, 7.636, 13.491], [0.649, 3.451, 6.071], [0.347, 5.81, 5.36], [7.152, 9.987, 9.819], [4.195, 2.248, 6.26], [9.213, 5.822, 5.676], [9.158, 5.789, 7.302], [9.524, 5.576, 12.495], [9.852, 1.128, 5.828], [3.965, 9.027, 11.518], [8.761, 7.244, 14.789], [8.248, 0.815, 6.0], [3.086, 7.684, 8.015], [8.273, 8.459, 5.981], [10.147, 2.132, 8.103], [1.845, 6.398, 11.584], [3.448, 3.461, 9.118], [3.798, 1.894, 8.82], [1.17, 1.853, 12.114], [1.591, 8.072, 11.727], [5.903, 7.147, 11.055], [9.052, 0.587, 21.595], [5.128, 9.424, 22.296], [2.836, 2.009, 19.297], [3.854, 2.281, 23.493], [5.327, 5.744, 21.983], [9.681, 7.975, 18.447], [9.36, 7.395, 21.092], [1.578, 3.647, 19.424], [3.01, 3.911, 17.748], [1.608, 6.42, 16.781], [8.653, 9.848, 16.479], [2.748, 7.307, 23.24], [0.906, 5.729, 19.803], [0.96, 3.957, 21.8], [5.221, 2.211, 21.953], [7.682, 0.544, 23.131], [0.29, 5.953, 21.783], [3.264, 0.908, 17.009], [3.104, 9.294, 18.892], [6.53, 0.156, 19.53], [2.508, 3.96, 23.102], [3.308, 9.262, 23.688], [8.91, 3.485, 21.373], [7.004, 6.454, 20.89], [-0.111, 2.155, 22.06], [9.464, 9.992, 18.36], [5.927, 7.692, 22.785], [6.776, 5.532, 23.48], [3.714, 3.864, 21.457], [6.242, 3.93, 21.576], [7.594, 6.206, 15.242], [8.642, 9.065, 23.093], [1.053, 7.902, 22.33], [0.108, 6.191, 17.996], [5.525, 1.888, 19.692], [5.946, 7.764, 15.214], [4.54, 2.561, 18.043], [7.903, 7.166, 22.654], [0.446, 9.976, 19.724], [9.05, 2.214, 23.613], [2.581, 4.35, 14.88], [1.377, 2.29, 23.665], [1.478, 5.715, 23.544], [1.032, 0.298, 22.125], [6.593, 7.398, 17.812], [7.888, 7.407, 19.396], [5.679, -0.375, 17.824], [7.981, 1.003, 18.271], [10.139, 9.394, 21.532], [3.781, 7.334, 21.582], [4.259, 8.289, 16.44], [2.019, 0.312, 18.624], [6.065, -0.399, 23.871], [3.361, 5.555, 16.707], [5.244, 5.831, 15.855], [0.287, 2.237, 19.843], [5.679, 8.878, 20.183], [4.628, 8.112, 18.56], [7.107, 0.699, 16.231], [10.216, 9.734, 13.958], [7.814, 3.858, 22.978], [2.801, 5.643, 12.623], [6.345, 0.483, 21.566], [8.531, 5.694, 18.457], [3.925, 6.342, 18.449], [6.575, 2.296, 23.461], [9.206, 5.59, 22.99], [3.731, 0.485, 21.617], [3.933, 5.572, 23.502], [6.942, 5.293, 17.121], [2.607, 0.68, 23.264], [0.287, 4.122, 17.865], [9.189, 4.257, 13.265], [9.763, 6.784, 13.575], [10.282, 9.337, 15.714], [0.646, -0.205, 17.081], [8.071, 1.537, 14.687], [5.317, 3.221, 11.543], [5.83, 9.944, 15.236], [7.772, 8.406, 14.282], [5.8, 4.138, 18.171], [4.384, -0.338, 16.395], [0.288, 2.234, 10.777], [6.938, 3.745, 14.245], [8.568, 3.26, 19.032], [9.23, 0.753, 13.556], [8.199, 9.416, 19.865], [0.041, 3.568, 15.35], [5.684, 2.052, 16.436], [9.504, 8.643, 11.878]]}, "run_times": ["melt and quench of 2 cells with the learned potential PET-MAD, 64 runs (162 atoms): 2,303 to 5,479 s each on 4 vCPUs (AMD EPYC, Intel Xeon).", "r²SCAN relaxation, 128 runs (162 atoms): 106 to 926 s each on 16 vCPUs (AMD EPYC, Intel Xeon).", "HSE06 single point, 4 runs (162 atoms): 407 to 569 s each on 16 vCPUs (AMD EPYC)."]}